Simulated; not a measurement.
{"formula": "Cs2Mg3NpF12", "space_group": "R-3m", "property": "relaxed structure and formation energy", "method": {"name": "r²SCAN+U (U = 1 eV on Np)", "program": "dft", "known_error": "On 18 oxides and halides of Np and Pu in our tests, each left out of the fit of its elements' energies, it missed measured formation enthalpies by 0.04 eV per atom on average, but, partly against estimated enthalpies, it put some halides 0.05 to 0.27 too low."}, "notes": ["A learned potential took the relaxation's first steps, and DFT finished it. No distortion of lower symmetry was looked for, except any that an order of spins or orbitals brings, so the crystal may be unstable against one.", "The values with spin–orbit coupling rest on a further run, with no atom moved and the spins started along c. All the others leave it out.", "The hull is built from a list of measured and predicted phases of these elements, in the same method. Most of those were relaxed by a learned potential and then loosely by DFT, which in a few left the potential's cell as it was.", "The energies of the metals with a U, and of O₂, F₂ and Cl₂, each have a shift that is fitted to measured formation enthalpies.", "In our tests on halides, partly against estimated enthalpies, the method favoured trivalent Np too much, by up to 0.25 eV per atom, which bears on the energy above the hull.", "A label such as F1 counts that element's sites, in the structure's order.", "The formation energy is relative to bcc Cs, hcp Mg, Np's fitted energy and F₂'s fitted energy.", "Our list of phases has no other structure of this formula, so none was compared.", "The moments on neptunium are the spins alone, without the orbital moment, which opposes the spin and is usually as large or larger. The real moments on neptunium, and their order, may be quite different, or they may vanish.", "Neptunium has no stable isotope, so this crystal is radioactive.", "The formation energy isn't corrected for spin–orbit coupling.", "In our tests on NpO₂ and PuO₂, the gap in r²SCAN+U was 0.9 to 1.4 eV too narrow (against the measured gaps in McCleskey et al., J. Appl. Phys. 113, 013515, 2013).", "With spin–orbit coupling a gap in r²SCAN+U is usually too narrow, so it needn't be nearer the real one than the gap without.", "r²SCAN+U can choose the wrong magnetic order, or give one to a crystal that really has none."], "caution": "Some of these results are doubtful; see the notes after them.", "structure": {"cell": {"a": 7.426, "c": 18.59}, "sites": [["Cs", "6c", 0, 0, 0.3985], ["Mg", "9d", 0.5, 0, 0.5], ["Np", "3a", 0, 0, 0], ["F", "18h", 0.126, 0.874, 0.1691], ["F", "18h", 0.1491, 0.8509, 0.9437]], "relaxed_in": "r²SCAN+U (U = 1 eV on Np)", "before_relaxation": {"source": "a calculated one from the Alexandria database", "space_group": "R-3m", "cell": {"a": 7.499, "c": 19.408}, "sites": [["Cs", "6c", 0, 0, 0.4009], ["Mg", "9d", 0.5, 0, 0.5], ["Np", "3a", 0, 0, 0], ["F", "18h", 0.1271, 0.8729, 0.1746], ["F", "18h", 0.143, 0.857, 0.9416]]}}, "values": {"formation_energy_eV_per_atom": -3.695, "energy_above_hull_meV_per_atom": 29, "band_gap_eV": 2.82, "gap_is_direct": true, "least_direct_gap_eV": 2.82, "density_g_per_cm3": 4.51, "volume_Å3_per_atom": 16.44, "magnetic_order": "ferromagnetic", "kind_of_order_is_decided_in_this_method": false, "net_moment_μB_per_formula_unit": 3.0, "band_gap_with_spin_orbit_eV": 2.56, "dimensions_of_bonding": 3, "is_polar": false, "nearest_neighbours_Å": {"Mg–F": 1.94, "Np–F": 2.19, "Cs–F": 3.24}, "neighbours": {"Cs": "15 F (9 at 3.24 to 3.29 and 6 at 3.72 Å)", "Mg": "6 F (4 at 1.94 and 2 at 2.06 Å) [MgF₆ octahedron]", "Np": "6 F at 2.19 Å [NpF₆ octahedron, angles 81 to 99°]", "F1": "2 Mg at 1.94 Å (147° apart) and 2 Cs at 3.24 and 3.29 Å", "F2": "1 Mg at 2.06 Å, 1 Np at 2.19 Å and 3 Cs (1 at 3.27 and 2 at 3.72 Å)"}, "shortest_distances_of_other_pairs_Å": {"Mg–Mg": 3.71, "Mg–Np": 3.77, "Cs–Cs": 3.77}, "lowest_mixture_of_other_formulas": [{"formula": "MgF2", "space_group": "P4_2/mnm", "share_of_atoms": 0.5, "formation_energy_eV_per_atom": -3.849, "structure_is_from": "the Materials Project"}, {"formula": "Cs2NpF6", "space_group": "P-3m1", "share_of_atoms": 0.5, "formation_energy_eV_per_atom": -3.6, "structure_is_from": "OQMD"}], "energy_above_that_mixture_meV_per_atom": 29}, "notes_on_the_results": {"notes": ["Through its 6 F, Mg shares corners with 4 Mg (Mg–F–Mg 147°) and 2 Np. Through its 6 F, Np shares corners with 6 Mg. That count leaves out Cs.", "The magnetic order is undecided, since the lowest states are too close to rank with confidence. The spins lie 7.4 Å or more apart and hardly couple, so they would be paramagnetic at all but the lowest temperatures.", "Occupations of the f shells' natural orbitals, out of 1 for each spin, with U = 1 eV on Np: Np, majority 1.00 × 2, 0.99, 0.12, 0.11 × 2, 0.00 and minority 0.10, 0.08 × 2, 0.04, 0.03 × 2, 0.00. These 5f orbitals are found without spin–orbit coupling, which would mix them, so the real states are combinations of them.", "The electrons with a U may settle in several states, and this is the lowest that a search found in this cell.", "The band gap is direct, at the zone-boundary point k = (0.5, 0, 0.5). Both edges of the gap belong to the majority spin. The valence bands are as high at Γ, to within 0.01 eV. The conduction bands are as low at the zone-boundary point k = (0, 0.5, 1), to within 0.01 eV. Here k is in the reciprocal axes of the conventional cell."]}, "run_times": {"relaxation_and_ground_state": ["The learned potential PET-OMat, first guess at the structure, which DFT may not use (18 atoms): 10 s on 4 vCPUs (Intel Xeon).", "r²SCAN+U single point, 12 runs: from 16 s (18 atoms, 16 k-points, spin-polarised, light settings) to 52 s (18 atoms, 3×3×3 k-mesh, spin-polarised) on 4 vCPUs (Intel Xeon), summing to 6.6 min.", "r²SCAN+U single point, 5 runs (spin-polarised): from 13 s (36 atoms, 64 k-points) to 49 s (36 atoms, 16 k-points, light settings) on 16 vCPUs, summing to 2.2 min.", "r²SCAN+U search for the lowest filling of the orbitals, 2 runs (18 atoms, 2×2×2 k-mesh, spin-polarised, light settings): 21 s to 2.2 min each on 4 vCPUs (Intel Xeon).", "r²SCAN+U relaxation (18 atoms, 3×3×3 k-mesh, spin-polarised, 10 steps): 2.3 min on 16 vCPUs (Intel Xeon).", "r²SCAN+U single point with band energies, 2 runs (18 atoms, 128 k-points, spin-polarised): 10 s (bands at 14 k-points) and 24 s (bands at 33 k-points) on 16 vCPUs.", "r²SCAN+U single point with band energies (18 atoms, 3×3×3 k-mesh, bands at 16 k-points, spin-polarised): 48 s on 4 vCPUs (Intel Xeon).", "r²SCAN+U+SOC single point with band energies, 2 runs (18 atoms, 3×3×3 k-mesh): 68 s (bands at 16 k-points) and 5.5 min (with a search for the band edges over many further k-points) on 16 vCPUs (Intel Xeon).", "Together these used 3.8 vCPU-hours."]}}